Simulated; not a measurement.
{"formula": "ScGa6Al", "space_group": "P4/mmm", "property": "relaxed structure and formation energy", "method": {"name": "r²SCAN", "program": "dft", "known_error": "On alloys and other crystals with few anions or none in our tests, it missed measured formation enthalpies by 0.05 eV per atom and volumes by 1.5% on average. Its competing phases and elements may have used any of our builds. Put on one zero, their energies agreed within 0.13 meV per atom in nine of ten, but about one magnetic run in fifty ended in another state."}, "notes": ["A learned potential took the relaxation's first steps, and DFT finished it. No distortion of lower symmetry was looked for, except any that an order of spins or orbitals brings, so the crystal may be unstable against one.", "The hull is built from a list of measured and predicted phases of these elements, in the same method. Most of those were relaxed by a learned potential and then loosely by DFT, which in a few left the potential's cell as it was.", "In our tests the cohesive energies of 22 transition metals missed by 0.4 eV per atom on average, and a compound carries its elements' errors in proportion.", "The states at the Fermi level are averaged over about 0.1 eV.", "A label such as Ga1 counts that element's sites, in the structure's order.", "The formation energy is relative to hcp Sc (ferromagnetic in r²SCAN, unlike the real metal; the moments lower that metal by about 40 meV per Sc atom), α-Ga and fcc Al.", "Our list of phases has no other structure of this formula, so none was compared."], "structure": {"cell": {"a": 5.894, "c": 3.939}, "sites": [["Sc", "1a", 0, 0, 0], ["Ga", "2f", 0, 0.5, 0], ["Ga", "4k", 0.2582, 0.2582, 0.5], ["Al", "1c", 0.5, 0.5, 0]], "relaxed_in": "r²SCAN", "before_relaxation": {"source": "a calculated one from the Alexandria database", "space_group": "P4/mmm", "cell": {"a": 6.014, "c": 3.94}, "sites": [["Sc", "1a", 0, 0, 0], ["Ga", "2f", 0, 0.5, 0], ["Ga", "4k", 0.2587, 0.2587, 0.5], ["Al", "1c", 0.5, 0.5, 0]]}}, "values": {"formation_energy_eV_per_atom": -0.156, "energy_above_hull_meV_per_atom": 101, "cohesive_energy_eV_per_atom": 3.24, "band_gap_eV": 0.0, "states_at_fermi_level_per_eV_per_atom": 0.38, "unenhanced_sommerfeld_coefficient_mJ_per_K2_per_mol_of_atoms": 0.89, "density_g_per_cm3": 5.95, "volume_Å3_per_atom": 17.1, "magnetic_order": "none", "dimensions_of_bonding": 3, "is_polar": false, "nearest_neighbours_Å": {"Ga–Al": 2.82, "Ga–Ga": 2.85, "Sc–Ga": 2.92}, "neighbours": {"Sc": "12 Ga (8 at 2.92 and 4 at 2.95 Å) [cuboctahedron]", "Ga1": "8 Ga at 2.87 Å, 2 Sc at 2.95 Å and 2 Al at 2.95 Å [cuboctahedron]", "Ga2": "2 Al at 2.82 Å, 8 Ga (2 at 2.85, 4 at 2.87 and 2 at 3.04 Å) and 2 Sc at 2.92 Å [cuboctahedron]", "Al": "12 Ga (8 at 2.82 and 4 at 2.95 Å) [cuboctahedron]"}, "shortest_distances_of_other_pairs_Å": {"Sc–Sc": 3.94, "Al–Al": 3.94}, "lowest_mixture_of_other_formulas": [{"formula": "ScGa3", "space_group": "Pm-3m", "share_of_atoms": 0.5, "formation_energy_eV_per_atom": -0.513, "structure_is_from": "the Materials Project"}, {"formula": "Ga", "share_of_atoms": 0.375}, {"formula": "Al", "share_of_atoms": 0.125}], "energy_above_that_mixture_meV_per_atom": 101}, "notes_on_the_results": {"notes": ["No lower state came from starting with parallel or opposed spins."]}, "run_times": {"relaxation_and_ground_state": ["The learned potential PET-MAD, first guess at the structure, which DFT may not use (8 atoms): 11 s on 4 vCPUs (AMD EPYC).", "r²SCAN single point, 10 runs: from 5 s (8 atoms, 320 k-points, light settings) to 13 s (16 atoms, 108 k-points, spin-polarised, light settings) on 4 vCPUs (AMD EPYC), summing to 90 s.", "r²SCAN single point (16 atoms, 160 k-points, spin-polarised, light settings): 10 s on 16 vCPUs (AMD EPYC).", "r²SCAN relaxation (8 atoms, 300 k-points, 5 steps): 16 s on 4 vCPUs (AMD EPYC).", "r²SCAN single point with band energies (8 atoms, 320 k-points, bands at 163 k-points): 11 s on 4 vCPUs (AMD EPYC).", "Together these used 11 vCPU-minutes."]}}